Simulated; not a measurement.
{"formula": "Hf6CrAs2", "space_group": "P-62m", "property": "electric field gradients and quadrupole couplings", "method": {"name": "r²SCAN", "program": "dft", "known_error": "In our tests on 74 crystals, none a known magnet or with a U, 83 quadrupole couplings lay typically 10% from the measured ones, but small ones can be far off, and in four salts with nearly degenerate d orbitals Fe's Mössbauer splittings were mostly 1.6 to 3 times too large."}, "notes": ["The gradients are for atoms at rest. Vzz is the tensor's principal value of largest size. A coupling is the size of eQVzz/h, for the isotope's tabulated quadrupole moment Q (Stone, IAEA, INDC(NDS)-0833, 2021). A site's number counts its element's sites in the structure's order.", "Spin–orbit coupling is left out, which can move the gradients at and beside Hf. In our tests it moved some heavy elements' by next to nothing, and Bi's in Bi₂Se₃ by over half.", "The remaining notes are on the crystal's structure and ground state.", "r²SCAN puts the magnetic metals Cr, Fe and Co too low in energy beside many of their compounds, so one that has been made can seem unstable, most of all where that element is among its competing phases.", "r²SCAN can give a metal moments that are too large, or that the real one lacks, and can choose the wrong order."], "caution": "Some of these results are doubtful; see the notes after them.", "values": {"sites": {"Hf1": {"Vzz_1e21_V_per_m2": -20.7, "asymmetry": 0.39, "isotope": "177Hf", "quadrupole_coupling_size_MHz": 1684, "highest_NQR_line_MHz": 355}, "Hf2": {"Vzz_1e21_V_per_m2": -6.09, "asymmetry": 0.5, "isotope": "177Hf", "quadrupole_coupling_size_MHz": 497, "highest_NQR_line_MHz": 104}, "Cr": {"Vzz_1e21_V_per_m2": 5.09, "asymmetry": 0.0, "isotope": "53Cr", "quadrupole_coupling_size_MHz": 18.4, "highest_NQR_line_MHz": 9.22}, "As": {"Vzz_1e21_V_per_m2": -1.23, "asymmetry": 0.14, "Vzz_axis": "along c", "isotope": "75As", "quadrupole_coupling_size_MHz": 9.26, "highest_NQR_line_MHz": 4.64}}}, "structure": {"cell": {"a": 7.401, "c": 3.629}, "sites": [["Hf", "3f", 0.4082, 0, 0], ["Hf", "3g", 0.7496, 0, 0.5], ["Cr", "1a", 0, 0, 0], ["As", "2d", "1/3", "2/3", 0.5]], "relaxed_in": "r²SCAN", "starting_structure": "a calculated one from the Open Quantum Materials Database"}, "ground_state": {"method": "r²SCAN", "program": "dft", "energy_above_hull_meV_per_atom": 89, "magnetic_order": "antiferromagnetic"}, "notes_on_the_results": {"notes": ["By Löwdin's projections, As's p orbital along the axis of Vzz holds 1.28 electrons, and the two across it 1.27 each on average. These counts move charge from anions to cations, so they compare only between sites with like neighbours, and to about 0.03 electron. In our tests an imbalance of under 0.2 electron followed the gradient poorly.", "At Hf1, Hf2 and Cr, a coarser mesh of k-points may change the gradient by up to a quarter, or by 0.04 × 10²¹ V/m² where it is small.", "The gradients are those of the magnetic state, whose order, uneven filling of the orbitals or slight distortion can give a site a gradient or an asymmetry that the structure's symmetry forbids. Where it makes a site's atoms differ, the largest is given. Vzz runs from −6.09 to −5.71 at Hf2. An NQR line leaves out the hyperfine field of that order, which would split it."]}, "run_times": {"this_property": ["r²SCAN single point with electric field gradients, 2 runs (18 atoms, spin-polarised): 2.4 min (264 k-points) and 3.8 min (560 k-points) on 16 vCPUs (AMD EPYC).", "r²SCAN single point (18 atoms, 336 k-points, spin-polarised): 3.5 min on 16 vCPUs (AMD EPYC).", "Together these used 2.6 vCPU-hours."]}}